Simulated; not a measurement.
{"formula": "MgMn3(P2O7)2", "space_group": "P2_1/c", "property": "orbital make-up of the electronic states", "method": {"name": "r²SCAN+U (U = 1.7 eV on Mn), with Löwdin's projections of the states", "program": "our DFT code", "known_error": "In our tests on eleven compounds of Cr to Ni, VASP's U, which acts on other orbitals than our DFT code's, gave the d states 1 to 9 points more of the valence edge, in one made the lowest empty state another band's, and moved the d states' centre up by up to 0.4 eV and the anion's p down by up to 0.6 in the five where those were compared, while another choice of orbitals often changes a share by 10 to 60% of itself."}, "notes": ["Our DFT code projects the states on free atoms' orbitals, made orthogonal by Löwdin's method, and our own script averages over energy, so counts and shares are approximate.", "A shell's centre is the mean energy of the middle 80% of its filled states, over all its element's atoms, and its marks are the means around their 10% and 90% points. Its count includes its share of the bonds, so a formally empty shell has one too.", "Energies are from the valence-band top, and states are counted down to −12 eV. A shell may have gaps between its marks, so its centre is a mean and needn't be a level. Weight in a distant band can pull a mark far out, and the centre too.", "The U lowers the filled states of the shell that it acts on and raises the empty ones, so these figures depend on its size.", "The shares of the highest filled and the lowest empty state are means over any states that are degenerate with them. Those within 0.3 eV can differ, since a flatter band nearby can outweigh that state.", "The remaining notes are on the crystal's structure and ground state.", "In our tests on oxides of divalent Mn or Ni, the gap in r²SCAN with a U was mostly too narrow, by up to 1.8 eV.", "r²SCAN+U can choose the wrong magnetic order, or give one to a crystal that really has none."], "caution": "Some of these results are doubtful; see the notes after them.", "values": {"filled_shells": {"Mn 3d": {"electrons_per_atom": 5.2, "centre_eV": -2.17, "lower_mark_eV": -4.9, "upper_mark_eV": -0.3}, "P 3p": {"electrons_per_atom": 1.1, "centre_eV": -6.53, "lower_mark_eV": -10.2, "upper_mark_eV": -3.3}, "O 2p": {"electrons_per_atom": 5.1, "centre_eV": -4.19, "lower_mark_eV": -7.8, "upper_mark_eV": -1.6}}, "shares_within_0.3_eV_of_the_valence_band_top_percent": {"Mn 3d": 57, "O 2p": 37, "P 3p": 1, "the rest": 4}, "shares_within_0.3_eV_of_the_conduction_band_bottom_percent": {"Mn 3d": 21, "O 2p": 3, "P 3p": 1, "the rest": 75}, "shares_of_the_highest_filled_state_percent": {"Mn 3d": 56, "O 2p": 39, "P 3p": 1, "the rest": 4}, "shares_of_the_lowest_empty_state_percent": {"Mn 3d": 14, "O 2p": 1, "P 3p": 1, "the rest": 84}, "other_spins_edge_below_the_valence_band_top_eV": 0.29, "other_spins_edge_above_the_conduction_band_bottom_eV": 0.18, "top_and_bottom_have_opposite_spins": false}, "structure": {"cell": {"a": 7.426, "b": 7.406, "c": 9.84, "beta": 113.52}, "sites": [["Mg", "2a", 0, 0, 0], ["Mn", "2b", 0.5, 0, 0], ["Mn", "4e", 0.3105, 0.1231, 0.4784], ["P", "4e", 0.0882, 0.1001, 0.6973], ["P", "4e", 0.3553, 0.7039, 0.1824], ["O", "4e", 0.1204, 0.5599, 0.8279], ["O", "4e", 0.1222, 0.2497, 0.6047], ["O", "4e", 0.1619, 0.5838, 0.1484], ["O", "4e", 0.2132, 0.1214, 0.8651], ["O", "4e", 0.2817, 0.6198, 0.6002], ["O", "4e", 0.4744, 0.5978, 0.1148], ["O", "4e", 0.4593, 0.7144, 0.3501]], "relaxed_in": "r²SCAN+U (U = 1.7 eV on Mn)", "starting_structure": "a calculated one from the Materials Project"}, "ground_state": {"method": "r²SCAN+U", "program": "our DFT code", "energy_above_hull_meV_per_atom": 59, "magnetic_order": "ferrimagnetic", "kind_of_order_is_decided_in_this_method": false}, "notes_on_the_results": {"notes": ["What a shell has below the lowest energy that is counted, as in the 2s bands of N, O and F, is left out, so its count can be short. That limit may run through a band here, so the marks and centres of P 3p may depend on it.", "The rest of the states lies in shells that aren't named, such as most elements' outer s, or in no orbital, as between the atoms. At the conduction-band bottom it is so large that the named shells are a poor description. Most metals' empty p shells aren't projected on, so their neighbours' counts and shares take in part of that weight.", "The remaining notes are on the crystal's structure and ground state.", "The magnetic order is undecided, since the lowest states are too close to rank with confidence.", "The gap depends on the order: in r²SCAN+U and on the same k-points, another state, with opposed spins and no net moment, has a gap that is 0.06 eV wider."]}, "run_times": {"this_property": ["Our DFT code, r²SCAN+U single point with density of states (44 atoms, 48 k-points, 384-point k-mesh for the density of states, spin-polarised): 6.7 min on 16 vCPUs (Intel Xeon)."]}}